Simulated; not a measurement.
{"series": "BOH*, on the clean faces of conductors", "what_changes": "the face", "about": "These values are gathered from the members' own records, and the series may have further members that aren't given here. A pair of members is compared in the methods that have both. The methods disagree on it if two put it in opposite orders, each by more than any stated margin, and it's otherwise too close to tell if one is within that margin. Signs are counted likewise. A percentage is null where the mean size is within the margin. Agreement between methods doesn't show that they're right.", "quantities": [{"quantity": "the energy of BH3(g) + H2O(g) → BOH* + 2 H2(g), in eV", "methods_and_checks": ["Plane-wave PAW DFT. rev-vdW-DF2 made the structures and vibrations, from starts that learned potentials proposed, and r²SCAN+rVV10, optB88-vdW and RPBE are single points on those structures. optB88-vdW is close kin to rev-vdW-DF2, so their agreement shows little, and RPBE has no dispersion, so it binds large fragments too weakly. A star marks what is adsorbed. Each fragment is alone in its cell on a clean face, where a film that grows is crowded and rough. Energies are electronic, with no zero-point energy unless they say so. Against 9 binding energies of H, O and small molecules on Ru, Rh and Ir, derived from measurements, the mean absolute error was 0.33 eV (29% of the mean size) in rev-vdW-DF2, 0.49 (43%) in r²SCAN+rVV10, 0.33 (29%) in optB88-vdW and 0.29 (25%) in RPBE. In rev-vdW-DF2, all of them were too strong. RPBE's error is mostly that of NH₃ and two alkanes, which it binds too weakly or not at all. In rev-vdW-DF2, 7 differences between them of over 0.2 eV (0.61 on average) were 25% off, and 100% had the right sign. So rev-vdW-DF2 missed our pass mark (0.2 eV and 25%, with differences under 50% off and 85% right in sign). Trends between faces are barely tested. No measured case had a halogen, a precursor or a large ligand, or was on Mo or a compound."], "members": [{"member": "Ru(0001)", "rev-vdW-DF2": -2.73, "r²SCAN+rVV10": -2.83, "optB88-vdW": -2.64, "RPBE": -2.18}, {"member": "W(110)", "rev-vdW-DF2": -2.61, "r²SCAN+rVV10": -2.76, "optB88-vdW": -2.51, "RPBE": -2.17}], "agreement": {"margin": 0.05, "all methods but RPBE": {"on_each_member's_sign": {"agree": 2, "disagree": 0}, "on_each_pair's_order": {"agree": 1, "disagree": 0}}, "all methods": {"on_each_member's_sign": {"agree": 2, "disagree": 0}, "on_each_pair's_order": {"agree": 0, "disagree": 0, "too_close_to_tell": 1}}, "r²SCAN+rVV10 against rev-vdW-DF2": {"on_each_member's_sign": {"agree": 2, "disagree": 0}, "on_each_pair's_order": {"agree": 1, "disagree": 0}, "mean_difference": -0.125, "mean_absolute_difference_as_percent_of_the_mean_size": 4.7, "mean_absolute_difference_in_changes_between_members_as_percent_of_their_mean_size": 41.7}, "optB88-vdW against rev-vdW-DF2": {"on_each_member's_sign": {"agree": 2, "disagree": 0}, "on_each_pair's_order": {"agree": 1, "disagree": 0}, "mean_difference": 0.095, "mean_absolute_difference_as_percent_of_the_mean_size": 3.6, "mean_absolute_difference_in_changes_between_members_as_percent_of_their_mean_size": 8.3}, "RPBE against rev-vdW-DF2": {"on_each_member's_sign": {"agree": 2, "disagree": 0}, "on_each_pair's_order": {"agree": 0, "disagree": 0, "too_close_to_tell": 1}, "mean_difference": 0.495, "mean_absolute_difference_as_percent_of_the_mean_size": 18.5, "mean_absolute_difference_in_changes_between_members_as_percent_of_their_mean_size": 91.7}}}]}